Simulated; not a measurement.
{"formula": "YMo2Fe10", "space_group": "Immm", "property": "electric field gradients and quadrupole couplings", "method": {"name": "r²SCAN", "program": "dft", "known_error": "In our tests on 74 crystals, none a known magnet or with a U, 83 quadrupole couplings lay typically 10% from the measured ones, but small ones can be far off, and in four salts with nearly degenerate d orbitals Fe's Mössbauer splittings were mostly 1.6 to 3 times too large."}, "notes": ["The gradients are for atoms at rest. Vzz is the tensor's principal value of largest size. A coupling is the size of eQVzz/h, for the isotope's tabulated quadrupole moment Q (Stone, IAEA, INDC(NDS)-0833, 2021). A site's number counts its element's sites in the structure's order.", "The gradients are those of the magnetic state, whose order, uneven filling of the orbitals or slight distortion can give a site a gradient or an asymmetry that the structure's symmetry forbids. Where it makes a site's atoms differ, the largest is given. An NQR line leaves out the hyperfine field of that order, which would split it.", "The remaining notes are on the crystal's structure and ground state.", "r²SCAN puts the magnetic metals Cr, Fe and Co too low in energy beside many of their compounds, so one that has been made can seem unstable, most of all where that element is among its competing phases.", "r²SCAN can give a metal moments that are too large, or that the real one lacks, and can choose the wrong order."], "caution": "Some of these results are doubtful; see the notes after them.", "values": {"sites": {"Y": {"Vzz_1e21_V_per_m2": 2.18, "asymmetry": 0.58}, "Mo": {"Vzz_1e21_V_per_m2": -4.61, "asymmetry": 0.85, "Vzz_axis": "along b", "isotope": "95Mo", "quadrupole_coupling_size_MHz": 2.45, "highest_NQR_line_MHz": 0.664}, "Fe1": {"Vzz_1e21_V_per_m2": -1.92, "asymmetry": 0.92}, "Fe2": {"Vzz_1e21_V_per_m2": -6.17, "asymmetry": 0.5}, "Fe3": {"Vzz_1e21_V_per_m2": -4.21, "asymmetry": 0.19}, "Fe4": {"Vzz_1e21_V_per_m2": -3.4, "asymmetry": 0.86}}}, "structure": {"cell": {"a": 4.84, "b": 8.531, "c": 8.597}, "sites": [["Y", "2a", 0, 0, 0], ["Mo", "4i", 0, 0, 0.3631], ["Fe", "4g", 0, 0.355, 0], ["Fe", "4h", 0, 0.2963, 0.5], ["Fe", "4j", 0.5, 0, 0.23], ["Fe", "8k", 0.25, 0.25, 0.25]], "relaxed_in": "r²SCAN", "starting_structure": "a calculated one from the Materials Project"}, "ground_state": {"method": "r²SCAN", "program": "dft", "energy_above_hull_meV_per_atom": 65, "magnetic_order": "ferromagnetic"}, "notes_on_the_results": {"notes": ["By Löwdin's projections, Mo's d orbitals hold 5.46 electrons, and dxy + dx²−y² − (dxz + dyz)/2 − dz² is +0.11, with z along the axis of Vzz. These counts move charge from anions to cations, so they compare only between sites with like neighbours, and to about 0.03 electron. A positive imbalance makes Vzz more positive, but uneven p orbitals, which aren't counted, often outweigh it.", "At Y, Fe1, Fe2, Fe3 and Fe4, a coarser mesh of k-points may change the gradient by up to a quarter, or by 0.04 × 10²¹ V/m² where it is small.", "Where the asymmetry is near 1, Vzz's sign and axis say little."]}, "run_times": {"this_property": ["r²SCAN single point with electric field gradients, 2 runs (13 atoms, spin-polarised): 55 s (500 k-points) and 1.9 min (1,215 k-points) on 16 vCPUs (AMD EPYC).", "r²SCAN single point (13 atoms, 500 k-points, spin-polarised): 56 s on 16 vCPUs (AMD EPYC).", "Together these used 61 vCPU-minutes."]}}